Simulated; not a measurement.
{"formula": "Rb2BaP2O6", "space_group": "C2/m", "property": "Bader charges", "method": {"name": "r²SCAN, with Bader's analysis of the density", "program": "our DFT code", "known_error": "In our tests on over 100 crystals, our DFT code's and VASP's mean charges of an element differed by 0.01 e in the median, and by about 0.3 e at most, in perchlorates, where our DFT code's match a calculation with all the electrons."}, "notes": ["A Bader charge is not an oxidation state: in a salt it's usually smaller, and in an alloy it also counts how the atoms share the space.", "Our own script averages the atoms' charges, and gives any maximum of the density on a bond between two like atoms of a non-metal or metalloid to those atoms.", "The remaining notes are on the crystal's structure and ground state.", "The gap in r²SCAN is typically 20 to 30% too narrow, by our tests."], "structure": {"cell": {"a": 10.731, "b": 6.114, "c": 7.239, "beta": 123.43}, "sites": [["Rb", "4i", 0.213, 0, 0.6946], ["Ba", "2a", 0, 0, 0], ["P", "4i", 0.4636, 0, 0.3257], ["O", "4i", 0.2924, 0, 0.1853], ["O", "8j", 0.0284, 0.2916, 0.2908]], "relaxed_in": "r²SCAN", "starting_structure": "a calculated one from the Alexandria database"}, "values": {"mean_charges_e": {"Rb": 0.88, "Ba": 1.68, "P": 3.02, "O": -1.58}, "mean_basin_volumes_Å3": {"Rb": 26.0, "Ba": 25.1, "P": 5.5, "O": 18.3}}, "ground_state": {"method": "r²SCAN", "program": "our DFT code", "energy_above_hull_meV_per_atom": 31, "magnetic_order": "none"}, "run_times": {"this_property": ["Our DFT code, r²SCAN single point with Bader charges (11 atoms, 180 k-points): 19 s on 4 vCPUs (Intel Xeon)."]}}